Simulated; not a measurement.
{"formula": "Cs3Er2Br9", "space_group": "R-3c", "property": "orbital make-up of the electronic states", "method": {"name": "r²SCAN+rVV10, with Löwdin's projections of the states", "program": "our DFT code", "known_error": "In our tests on 61 crystals, our DFT code and VASP agreed within 0.05 eV on a centre and 1 point on a share nine times in ten, but another choice of orbitals often changes a share by 10 to 60% of itself, and typically moves a centre by 0.1 eV, or by 0.3 for an early metal's d and 0.7 for a metal's p."}, "notes": ["Our DFT code projects the states on free atoms' orbitals, made orthogonal by Löwdin's method, and our own script averages over energy, so counts and shares are approximate.", "A shell's centre is the mean energy of the middle 80% of its filled states, over all its element's atoms, and its marks are the means around their 10% and 90% points. Its count includes its share of the bonds, so a formally empty shell has one too.", "Energies are from the valence-band top, and states are counted down to −17 eV. A shell may have gaps between its marks, so its centre is a mean and needn't be a level. Weight in a distant band can pull a mark far out, and the centre too.", "The shares of the highest filled and the lowest empty state are means over any states that are degenerate with them. Those within 0.3 eV can differ, since a flatter band nearby can outweigh that state.", "The rest of the states lies in shells that aren't named, such as most elements' outer s, or in no orbital, as between the atoms. Most metals' empty p shells aren't projected on, so their neighbours' counts and shares take in part of that weight.", "The empty d shell of Cs isn't projected on, so the other atoms' shares take in part of that weight.", "The d shell of Er is wide enough to take in part of the neighbours' states, so its weight in the filled states can be too high.", "These states are calculated without spin–orbit coupling, which would split Br 4p and Cs 5p.", "The remaining notes are on the crystal's structure and ground state.", "Er is calculated as trivalent, with its 4f electrons held in the core, so their moment and levels are left out. Its PAW file is pslibrary's, regenerated with an added f projector that was set by agreement with VASP.", "The gap in r²SCAN+rVV10 is usually too narrow, but the 4f levels that are left out, above all Pr's and Tb's, can really lie inside a wide gap, and make the real one narrower still."], "caution": "The crystal's structure or ground state is in some doubt; see the notes after the results.", "values": {"filled_shells": {"Cs 5p": {"electrons_per_atom": 6.0, "centre_eV": -6.53, "lower_mark_eV": -6.6, "upper_mark_eV": -6.5}, "Er 5d": {"electrons_per_atom": 1.8, "centre_eV": null, "lower_mark_eV": null, "upper_mark_eV": -0.8}, "Br 4p": {"electrons_per_atom": 5.5, "centre_eV": -1.2, "lower_mark_eV": -2.4, "upper_mark_eV": -0.3}}, "shares_within_0.3_eV_of_the_valence_band_top_percent": {"Br 4p": 98, "Er 5d": 1, "the rest": 1}, "shares_within_0.3_eV_of_the_conduction_band_bottom_percent": {"Er 5d": 76, "Br 4p": 15, "the rest": 9}, "shares_of_the_highest_filled_state_percent": {"Br 4p": 100}, "shares_of_the_lowest_empty_state_percent": {"Er 5d": 74, "Br 4p": 16, "the rest": 10}}, "structure": {"cell": {"a": 13.442, "c": 19.081}, "sites": [["Cs", "18e", 0.3384, 0, 0.25], ["Er", "12c", 0, 0, 0.1501], ["Br", "18e", 0.8413, 0, 0.25], ["Br", "36f", 0.0058, 0.1786, 0.415]], "relaxed_in": "r²SCAN+rVV10", "starting_structure": "a measured one from the Crystallography Open Database"}, "ground_state": {"method": "r²SCAN+rVV10", "program": "our DFT code", "energy_above_hull_meV_per_atom": 0, "magnetic_order_without_4f_moments": "none"}, "notes_on_the_results": {"notes": ["Part of Er 5d lies far down, among the s bands, which pull its lower mark down to −13.4 eV, and can pull its centre too, which comes out at −2.98 eV, so neither is given as a value.", "The highest energy at which Cs 5p holds most of the states is −6.46 eV, and the next band begins 3.20 eV above that.", "The remaining notes are on the crystal's structure and ground state.", "Learned potentials relaxed some other structures of this formula and put them higher, and DFT didn't calculate them, so one may still be lower."]}, "run_times": {"this_property": ["Our DFT code, r²SCAN+rVV10 single point with density of states (28 atoms, 3×3×3 k-mesh, 6×6×6 k-mesh for the density of states): 76 s on 16 vCPUs (AMD EPYC)."]}}